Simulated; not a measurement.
{"material": "A free film of monoclinic (P2₁/c) ZrO2 with (010) faces, 6 layers of cations thick, at its crystal's own lattice, with 3 × (H2O taken up) on each face of the cell", "series": ["A free film of ZrO2 with faces that come from the fluorite cube's {100}, 6 layers of cations thick, at its crystal's own lattice, with 3 × (H2O taken up) on each face of the cell. What changes is the phase and its face.", "A free film of monoclinic (P2₁/c) ZrO2 with (010) faces, 6 layers of cations thick, at its crystal's own lattice, with both faces ended alike. What changes is the ending.", "A free film of a compound in the phase monoclinic (P2₁/c) with (010) faces, 6 layers of cations thick, at its crystal's own lattice, with 3 × (H2O taken up) on each face of the cell. What changes is the compound.", "A free film of monoclinic (P2₁/c) ZrO2 with (010) faces, 6 layers of cations thick, at its crystal's own lattice, with n × (H2O taken up) on each face of the cell. What changes is the number n."], "method": "Plane-wave PAW DFT in VASP 6.6.1, with static nuclei and a 600 eV cutoff, on a neutral periodic film of Zr12O30H12 with 14 Å of vacuum and a dipole correction. It was cut from the crystal's r²SCAN+rVV10 structure (indexed on a cell of 5.130, 5.234 and 5.291 Å at 90.0°, 99.1° and 90.0°), with a face of 5.130 × 5.291 Å at 80.9°. Energies are on a 2×2 k-mesh that is shifted off Γ. Levels are on a 2×2 one with Γ, which can miss a band's edge, and so are HSE06's energies, as differences from r²SCAN+rVV10's. One-shot HSE06 is HSE06's energy and levels on r²SCAN+rVV10's orbitals, without self-consistency. There is no vibrational energy, substrate or electrode. The learned potential PET-MAD, with an electrostatic term of ours, relaxed 633 arrangements of a face on 1 cut of the crystal, with the inside held, and then 48 whole films. With its steps, r²SCAN+rVV10 relaxed 5 structures, and this is the lowest that keeps the phase. The others ended +0.00, +0.01, +0.04 and +0.09 eV from it. No larger cell was searched, and no other phase unless the film fell into it. Every atom was free, with no symmetry. The other functionals' values are single points on that structure and on its crystal's. By our own marks, a film keeps its phase if at most a twentieth of its middle layers' bonds break, as few are new, and as vectors they lie within 0.42 Å of the crystal's on average. A bond that moves by over 1.2 Å counts as broken.", "known_errors": ["r²SCAN+rVV10's adsorption energies of water, with no vibrations, against 10 heats measured on oxides' powders: 39% off on average (our mark is 25%), and 10 are too large in size; the changes between them are 59% off (mark 50%), and 26 of 33 go the right way. This missed our marks.", "r²SCAN+rVV10's adsorption energies of water and ammonia, with no vibrations, against 6 from thermal desorption off single faces of TiO2 and MgO: 24% off on average (our mark is 25%), and 5 are too large in size; the changes between them are 40% off (mark 50%), and 6 of 6 go the right way. This met our marks.", "r²SCAN+rVV10's surface energies with water, against 7 measured on powders: 62% off on average (our mark is 25%), and 0 are too large in size; the changes between them are 92% off (mark 50%), and 13 of 17 go the right way. This missed our marks.", "The crystals' ionisation energies in HSE06, one-shot or self-consistent, against 9 from photoemission on oxides and GaN: 7% off on average (our mark is 10%), and 3 are too large in size; the changes between them are 71% off (mark 50%), and 24 of 27 go the right way. This missed our marks.", "A search with twice the effort, from another seed, found a lower form, by over 0.02 J/m², in 3 of 34 films with an ending or moved ions that keep their phase. The largest gain was 0.09 J/m², or 8% of their mean surface energy.", "The records give the forms so found, but a film with no such start may have missed as much.", "With hydrogen on the faces, the levels depend on which of several nearly tied arrangements is lowest. In 33 of our first 94 watered films with several forms, those within 0.1 eV of each other differed by over 0.5 eV in the vacuum's step, and by up to 1.9 eV, or 30% of an ionisation energy.", "In PBEsol, Quantum ESPRESSO's energies for each area differ from VASP's by 1.1% on average, in 82 of our bare films.", "On average over the 319 of our bare ZrO2 films that had both, one-shot HSE06 differs from self-consistent HSE06 by 0.2% in the energy for each area, +0.05 eV (+0.6%) in the ionisation energy and +0.12 eV (+2.4%) in the gap."], "doubts": ["Some of these results are doubtful; see the notes after them."], "thickness_at_the_crystal's_density_nm": 1.57, "r²SCAN+rVV10_phase": "Of the 42 bonds that its middle has as cut, it has broken 0, and it has made 0 new. As vectors they lie 0.01 Å from the crystal's. The coordination there is 6.7. So it keeps its phase.", "energies": {"about": "The film's energy over that of its crystal and the gases, for the area of its two faces, so it's their mean. The cell takes up 6 H2O, as free molecules at 0 K.", "surface_energy_J_per_m2": {"r²SCAN+rVV10": -0.58, "r²SCAN": -0.554, "PBEsol": -0.599, "LDA": -1.063, "one-shot HSE06": -0.379, "HSE06": -0.386}, "the_compound's_usual_phase": "monoclinic (P2₁/c)", "the_film's_energy_over_that_phase's_crystal_and_the_gases_meV_per_cation": {"r²SCAN+rVV10": -161.7, "r²SCAN": -154.6, "PBEsol": -166.9, "LDA": -296.4, "one-shot HSE06": -105.5, "HSE06": -107.7}, "coverage": "11.19 × (H2O taken up) per nm²", "energy_of_the_change_from_the_bare_film_eV": {"for": "each (H2O taken up)", "r²SCAN+rVV10": -1.217, "r²SCAN": -1.083, "PBEsol": -1.076, "LDA": -1.474, "one-shot HSE06": -0.933, "HSE06": -0.938, "methods_agree_on_the_sign": "yes"}}, "r²SCAN+rVV10_stress": {"about": "The film's stress beyond its crystal's, as the mean of its two faces. It's positive where a face would shrink, and x is along the cell's first axis.", "surface_stress_N_per_m": {"xx": -0.99, "yy": -1.06, "xy": -0.63}}, "levels_eV": {"the_top's_vacuum_over_the_bottom's": {"r²SCAN+rVV10": -0.02, "r²SCAN": -0.02, "PBEsol": -0.02, "LDA": -0.02, "HSE06": -0.02}, "about_the_edges": "Against the vacuum beside each face. The film's own edges are its last filled and first empty levels, wherever in the film they lie. The crystal's edges are those of the bulk, placed by the mean potential at the middle layers' cations, so they leave out surface states and confinement.", "the_film's_own_edges": {"r²SCAN+rVV10": {"top": {"ionisation_energy": 5.84, "electron_affinity": 1.54}, "bottom": {"ionisation_energy": 5.86, "electron_affinity": 1.56}, "gap": 4.29}, "one-shot HSE06": {"top": {"ionisation_energy": 6.58, "electron_affinity": 1.11}, "bottom": {"ionisation_energy": 6.6, "electron_affinity": 1.13}, "gap": 5.47}, "HSE06": {"top": {"ionisation_energy": 6.59, "electron_affinity": 1.21}, "bottom": {"ionisation_energy": 6.61, "electron_affinity": 1.23}, "gap": 5.38}}, "the_crystal's_edges": {"r²SCAN+rVV10": {"top": {"ionisation_energy": 5.77, "electron_affinity": 1.62}, "bottom": {"ionisation_energy": 5.78, "electron_affinity": 1.64}, "gap": 4.14}, "one-shot HSE06": {"top": {"ionisation_energy": 6.5, "electron_affinity": 1.18}, "bottom": {"ionisation_energy": 6.51, "electron_affinity": 1.2}, "gap": 5.31}, "HSE06": {"top": {"ionisation_energy": 6.52, "electron_affinity": 1.3}, "bottom": {"ionisation_energy": 6.54, "electron_affinity": 1.32}, "gap": 5.22}}, "change_in_the_crystal's_ionisation_energy_from_the_bare_film_as_the_faces'_mean": {"r²SCAN+rVV10": -2.31, "one-shot HSE06": -2.31, "HSE06": -2.3, "methods_agree_on_the_sign": "yes"}}, "r²SCAN+rVV10_structure": {"about": "Coordinations are Hoppe's effective ones, with their weighted bond lengths. An anion's charge is Bader's, with its hydrogens'. A face's anions are those down to 1.2 Å under its outer layer of cations.", "space_group_within_0.05_A": "Pc", "its_cut_leaves_two_like_faces": true, "the_crystal": {"coordination": 6.7, "bond_A": 2.143, "bader_charge_e": 2.67, "anions": ["4 O on 3 cations at 2.10 Å, -1.31 e", "4 O on 4 cations at 2.21 Å, -1.36 e"]}, "layers_of_cations_from_the_top": {"coordination": [6.8, 6.7, 6.7, 6.7, 6.7, 6.8], "bond_A": [2.139, 2.145, 2.144, 2.144, 2.145, 2.139], "bader_charge_e": [2.7, 2.67, 2.67, 2.67, 2.67, 2.7]}, "spacings_between_them_A": [2.624, 2.619, 2.617, 2.618, 2.623], "their_changes_from_the_crystal's_percent": [0.3, 0.1, 0.0, 0.1, 0.3], "each_face's_anions_and_any_foreign_ones_inside": {"top": ["1 O on 3 cations at 2.11 Å, -1.31 e", "1 OH on 1 cation at 2.07 Å, -0.68 e", "3 OH on 2 cations at 2.15 Å, -0.68 e", "1 OH2 on 0 cations, -0.01 e"], "bottom": ["1 O on 3 cations at 2.11 Å, -1.31 e", "1 OH on 1 cation at 2.07 Å, -0.68 e", "3 OH on 2 cations at 2.15 Å, -0.68 e", "1 OH2 on 0 cations, -0.01 e"]}, "cell_A": [[5.13, 0.0, 0.0], [0.84, 5.224, 0.0], [0.0, 0.0, 35.5]], "fractional_positions": {"H": "0.2854 0.2601 0.8028; 0.2346 0.4561 0.7695; 0.5979 0.4718 0.7427; 0.4929 0.0848 0.7424; 0.8992 0.7388 0.7366; 0.0983 0.3147 0.7210; 0.0982 0.8134 0.2786; 0.8989 0.2378 0.2630; 0.4926 0.5838 0.2572; 0.5982 0.9703 0.2569; 0.2340 0.9540 0.2302; 0.2828 0.7552 0.1972", "O": "0.3693 0.3256 0.7816; 0.0803 0.6492 0.7358; 0.5670 0.9752 0.7217; 0.5715 0.4853 0.7159; 0.0657 0.1611 0.7076; 0.9296 0.8341 0.6617; 0.4451 0.5179 0.6486; 0.4460 0.0147 0.6458; 0.9248 0.3341 0.6328; 0.0745 0.6641 0.5872; 0.5536 0.9798 0.5748; 0.5527 0.4802 0.5723; 0.0760 0.1639 0.5595; 0.9267 0.8344 0.5136; 0.4490 0.5180 0.5010; 0.4491 0.0180 0.4985; 0.9268 0.3343 0.4860; 0.0759 0.6634 0.4401; 0.5525 0.9796 0.4273; 0.5535 0.4792 0.4247; 0.0743 0.1635 0.4123; 0.9244 0.8330 0.3668; 0.4457 0.5135 0.3537; 0.4449 0.0169 0.3509; 0.9294 0.3328 0.3378; 0.0656 0.6599 0.2920; 0.5714 0.9840 0.2837; 0.5669 0.4740 0.2778; 0.0800 0.1481 0.2638; 0.3682 0.8228 0.2181", "Zr": "0.2837 0.7893 0.6921; 0.7153 0.2046 0.6765; 0.7255 0.7074 0.6168; 0.2763 0.2902 0.6040; 0.2781 0.7895 0.5427; 0.7243 0.2084 0.5305; 0.7242 0.7080 0.4690; 0.2780 0.2891 0.4568; 0.2762 0.7893 0.3955; 0.7253 0.2064 0.3828; 0.7151 0.7034 0.3231; 0.2836 0.2880 0.3074"}}, "notes_on_the_results": {"doubts": ["Some of its molecules are on no cation, and can turn at little cost, so its levels and the vacuum's step are those of just one of many nearly tied arrangements."]}, "run_times": ["a crystal's r²SCAN+rVV10 relaxation in VASP, with steps from PET-MAD (12 atoms): 274 s on 16 vCPUs (AMD EPYC).", "a search of the faces with the learned potential PET-MAD, 5 runs (36 to 54 atoms): 97 to 389 s each on 16 vCPUs (AMD EPYC, Intel Xeon).", "a film's r²SCAN+rVV10 relaxation in VASP, with steps from PET-MAD, 9 runs (36 to 54 atoms): 477 to 2,262 s each on 16 vCPUs (AMD EPYC, Intel Xeon).", "relaxations with the learned potential PET-MAD, 3 runs (36 to 54 atoms): 33 to 37 s each on 8 vCPUs (AMD EPYC, Intel Xeon).", "a film's single points in VASP, in r²SCAN+rVV10, r²SCAN, PBEsol and the LDA, with Bader's charges by critic2, 2 runs (36 to 54 atoms): 552 to 804 s each on 16 vCPUs (AMD EPYC).", "a film's one-shot HSE06 single point in VASP, after one in r²SCAN+rVV10, 2 runs (36 to 54 atoms): 327 to 537 s each on 16 vCPUs (AMD EPYC).", "a film's HSE06 single point in VASP, after one in r²SCAN+rVV10, 2 runs (36 to 54 atoms): 2,090 to 4,197 s each on 32 vCPUs (AMD EPYC).", "a crystal's single points in VASP, in r²SCAN+rVV10, r²SCAN, PBEsol and the LDA, with Bader's charges by critic2 (12 atoms): 173 s on 8 vCPUs (AMD EPYC).", "a crystal's one-shot HSE06 single point in VASP, after one in r²SCAN+rVV10, 2 runs (12 atoms): 112 to 197 s each on 8 vCPUs (AMD EPYC).", "a crystal's HSE06 single point in VASP, after one in r²SCAN+rVV10 (12 atoms): 1,066 s on 16 vCPUs (AMD EPYC).", "a crystal's single points in VASP, in r²SCAN+rVV10, r²SCAN, PBEsol and the LDA, with Bader's charges by critic2 (12 atoms): 179 s on 16 vCPUs (AMD EPYC).", "a crystal's HSE06 single point in VASP, after one in r²SCAN+rVV10 (12 atoms): 1,148 s on 32 vCPUs (AMD EPYC).", "a molecule's r²SCAN+rVV10 relaxation in VASP, and its single points in the other functionals (3 atoms): 457 s on 16 vCPUs (AMD EPYC)."]}